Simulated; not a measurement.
{"formula": "CsYb2F7", "space_group": "Cmmm", "property": "magnetic ground state among collinear orders", "method": {"name": "r²SCAN", "program": "dft", "known_error": "On compounds of Ce, Yb and the actinides in our tests, it told rightly whether a magnet has a net moment or is an antiferromagnet in 29 of 41, and gave moments to 30 of 43 that have no magnetic order. Its competing phases and elements may have used any of our builds. Put on one zero, their energies agreed within 0.13 meV per atom in nine of ten, but about one magnetic run in fifty ended in another state."}, "notes": ["The moments are spins alone, and a site's is that within a sphere whose radius is about 0.4 of its atom's shortest bond.", "r²SCAN binds trivalent Yb too weakly, by about 0.6 eV for each Yb atom beyond its usual error, and divalent YbCl₂ by 0.4, in our tests against measurement. It also puts Yb's filled 4f levels too high, which narrows the gap of a compound of divalent Yb or closes it.", "Beside the open 4f shell of trivalent Ce, Eu or Yb, the gap in r²SCAN usually opens at the 4f levels, and was 4 to 8 times too narrow in our tests on five oxides."], "caution": "Some of these results are doubtful; see the notes after them.", "values": {"magnetic_order": "ferromagnetic", "kind_of_order_is_decided_in_this_method": false, "net_moment_μB_per_formula_unit": 2.0, "magnetisation_T": 0.14, "site_moments_μB": {"Yb": 0.97}, "list_of_orders": [{"order": "parallel spins", "energy_meV_per_magnetic_atom": 0}, {"order": "spins opposed in half of the Yb–Yb pairs at 3.70 Å, none at 4.32 Å and none at 4.37 Å", "energy_meV_per_magnetic_atom": 0.1}, {"order": "spins opposed in half of the Yb–Yb pairs at 3.70 Å, none at 4.32 Å and all at 4.37 Å", "energy_meV_per_magnetic_atom": 0.2}, {"order": "spins opposed in all of the Yb–Yb pairs at 3.70 Å, none at 4.32 Å and none at 4.37 Å", "energy_meV_per_magnetic_atom": 0.2}, {"order": "spins opposed in all of the Yb–Yb pairs at 3.70 Å, all at 4.32 Å and all at 4.37 Å", "energy_meV_per_magnetic_atom": 0.4}]}, "structure": {"cell": {"a": 6.889, "b": 11.46, "c": 4.323}, "sites": [["Cs", "2a", 0, 0, 0], ["Yb", "4j", 0, 0.3093, 0.5], ["F", "2c", 0.5, 0, 0.5], ["F", "4i", 0, 0.3022, 0], ["F", "8q", 0.1886, 0.1496, 0.5]], "relaxed_in": "r²SCAN", "starting_structure": "a guess, made by putting other elements into another crystal's structure, and relaxing or resizing it with learned potentials"}, "ground_state": {"method": "r²SCAN", "program": "dft", "energy_above_hull_meV_per_atom": null}, "notes_on_the_results": {"notes": ["By their coarse meshes of k-points, the list's energies can be several meV off.", "The lowest orders that were compared lie within 1 meV per magnetic atom of each other, so in this method the crystal would order only below about 10 K, if at all, unless other pairs of spins couple more strongly.", "The magnetic order is undecided, since the lowest states are too close to rank with confidence. One of them has opposed spins and no net moment, and the values are for another. The pairs that F bridges at over 140° are Yb–F–Yb at 4.32 Å (176°) and 4.37 Å (180°).", "This is the lowest state found from 13 collinear starts. The list's distances and energies, per Yb, are from rougher runs with fewer k-points, on the structure relaxed from parallel spins. In the rougher runs, an opposed order at +0.7 meV per Yb has a gap in r²SCAN that is 0.13 eV wider than parallel spins'. The list leaves out further states, from +0.2 up.", "The f electrons can settle in several states here, and a plain start needn't reach the lowest. So after a first relaxation and search of the magnetic orders, the DFT code searched for it, on coarse settings and with no symmetry imposed. The r²SCAN structure and order were then found again, starting from that search's orbitals, which may have less symmetry than the structure that is given. A lower state may still exist, as in a larger cell. The starts and orders that this record tells of are the second search's. Each search of the orbitals was also tried with a negligible U, of 10⁻⁶ eV, which can change where it ends. The crystal isn't compared with competing phases, since their orbitals weren't searched in that way. The ground state wasn't run with spin–orbit coupling, since such a run can't be started from chosen orbitals here."]}}